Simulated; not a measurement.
{"formula": "CuZn3W4O16", "space_group": "P2", "property": "magnetic ordering temperature, exchange couplings and magnons", "method": {"name": "r²SCAN+U (U = 3 eV on Cu and 3 eV on W) fit to collinear orders' energies, with a classical Monte Carlo", "program": "The DFT code and UppASD 6.0.2", "known_error": "Our tests had too few crystals with such spins to give its error."}, "notes": ["These values belong to the calculated collinear order, which may well not be the real one, and another order would have others.", "The couplings are from the energies of collinear orders, with the relaxed crystal held. 14 runs were made, in cells of up to 48 atoms. The k-meshes have 18 to 27 points.", "Without a U, this fit gave KCuF₃ five times its measured temperature, so with spins on Cu its temperatures may be far too high.", "The model leaves out anisotropy, which can hold a collinear order against a small gain.", "The Curie–Weiss temperature is much rougher than an ordering temperature, and can have the wrong sign where couplings compete.", "A coupling's neighbours are the number of such pairs that an atom of its first site has, on average.", "With the same couplings, quantum spins S would have mean-field and Curie–Weiss temperatures (S + 1)/S times as large as these classical ones.", "With a U the couplings and magnons may still be too strong. Classical spins order too low, which can hide that in the temperature.", "The values leave out spin–orbit coupling.", "The remaining notes are on the crystal's structure and ground state.", "In our tests on ten oxides and oxychlorides of divalent Cu, the gap in r²SCAN with a U missed measured ones by 0.4 eV on average, and was from 1.0 too narrow to 0.4 too wide.", "r²SCAN+U can choose the wrong magnetic order, or give one to a crystal that really has none."], "caution": "Some of these results are doubtful; see the notes after them.", "structure": {"cell": {"a": 6.677, "b": 5.757, "c": 6.858, "beta": 92.67}, "sites": [["Cu", "1a", 0, 0.0077, 0], ["Zn", "1d", 0.5, 0.0165, 0.5], ["Zn", "2e", 0.2509, 0.6557, 0.7494], ["W", "1b", 0, 0.1537, 0.5], ["W", "1c", 0.5, 0.159, 0], ["W", "2e", 0.2496, 0.5184, 0.2513], ["O", "2e", 0.0424, 0.7092, 0.2011], ["O", "2e", 0.0499, 0.2318, 0.2379], ["O", "2e", 0.2036, 0.4424, 0.5154], ["O", "2e", 0.2067, 0.9609, 0.5515], ["O", "2e", 0.2868, 0.9707, 0.9541], ["O", "2e", 0.2994, 0.4447, 0.9864], ["O", "2e", 0.4547, 0.2328, 0.2644], ["O", "2e", 0.4559, 0.7138, 0.2992]], "relaxed_in": "r²SCAN+U (U = 3 eV on Cu and 3 eV on W)", "starting_structure": "a calculated one from the Materials Project"}, "values": {"curie_temperature_K": null, "mean_field_temperature_K": null, "curie_weiss_temperature_K": -1.7, "model_keeps_the_order": false, "magnon_bandwidth_meV": null, "mean_spins_with_what_they_induce_μB": {"Cu": 1.0}, "chief_couplings": [{"pair": "Cu–Cu", "distance_Å": 5.76, "neighbours": 2, "J_meV": 0.02}, {"pair": "Cu–Cu", "distance_Å": 6.68, "neighbours": 2, "J_meV": -0.24}, {"pair": "Cu–Cu", "distance_Å": 6.86, "neighbours": 2, "J_meV": -0.02}, {"pair": "Cu–Cu", "distance_Å": 8.82, "neighbours": 4, "J_meV": 0.01}, {"pair": "Cu–Cu", "distance_Å": 8.95, "neighbours": 4, "J_meV": 0.0}]}, "ground_state": {"method": "r²SCAN+U", "program": "dft", "energy_above_hull_meV_per_atom": 5, "magnetic_order": "ferromagnetic", "kind_of_order_is_decided_in_this_method": false}, "notes_on_the_results": {"notes": ["They are fitted to E = −Σ J e·e over pairs of unit vectors, so a positive J favours parallel spins. There are 6 couplings, out to 9.3 Å, which take in those of longer bonds. Of the couplings, 1 is too small to tell from none, and taken as none. The fit misses the energies by 0.00 meV per spin, where those energies span 0.58 meV per spin. One of the orders lies 0.49 meV per spin below the calculated order.", "All of one atom's couplings add up to: Cu −0.44 meV.", "Cooled in UppASD, the model ends in another collinear order, 0.49 meV per spin below this order. In that state the Cu–Cu pairs at 6.68 Å that are parallel in this order have a mean cosine of −1.00, and the Cu–Cu pairs at 6.86 Å that are parallel in this order have a mean cosine of −1.00.", "In a classical Monte Carlo (UppASD) the cooled state orders at 0.74 K, against 2.1 K in mean field. Since that state isn't the collinear order that was calculated, neither of its temperatures is given as a value. In one direction its order has next to no stiffness, since its layers or chains are hardly coupled or since couplings cancel, and a lone layer or chain of such spins never quite orders. So the Monte Carlo's figure is only an estimate: the temperature at which the order spreads across the finite sample that was simulated, or across one of its layers. Whether and where the real crystal orders would depend on its anisotropy and on quantum fluctuations, which are left out.", "The remaining notes are on the crystal's structure and ground state.", "The magnetic order is undecided, since the lowest states are too close to rank with confidence.", "The gap depends on the order: in r²SCAN+U and on the same k-points, another state, with opposed spins and no net moment, has a gap that is 0.16 eV wider."]}, "run_times": {"this_property": ["r²SCAN+U single point, 14 runs (48 atoms, spin-polarised): from 26 s (3×3×3 k-mesh) to 59 s (18 k-points) on 16 vCPUs (AMD EPYC), summing to 9.8 min.", "UppASD, classical Heisenberg Monte Carlo temperature scan with the model's ground state (1 spin and 7 couplings per cell, supercells of some thousands of spins): 21 s on 16 vCPUs (Intel Xeon).", "Together these used 2.7 vCPU-hours."]}}